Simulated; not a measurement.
{"formula": "Sc4CBi2N", "space_group": "P-3m1", "property": "electric field gradients and quadrupole couplings", "method": {"name": "r²SCAN", "program": "dft", "known_error": "In our tests on 74 crystals, 83 quadrupole couplings of various elements lay typically 10% from the measured ones, and within 25% four times in five, though small ones can be far off."}, "notes": ["The gradients are for atoms at rest. Vzz is the tensor's principal value of largest size. A coupling is the size of eQVzz/h, for the isotope's tabulated quadrupole moment Q (Stone, IAEA, INDC(NDS)-0833, 2021, and for Bi arXiv:2503.19488). A site's number counts its element's sites in the structure's order. The gradients are calculated with harder PAW data than usual, which can change the gradients at elements other than Bi by about a tenth.", "Spin–orbit coupling is left out, which can move the gradients at and beside Bi. In our tests it moved some heavy elements' by next to nothing, and Bi's in Bi₂Se₃ by over half."], "caution": "Some of these results are doubtful; see the notes after them.", "structure": {"cell": {"a": 3.415, "c": 14.471}, "sites": [["Sc", "2d", "1/3", "2/3", 0.0815], ["Sc", "2d", "1/3", "2/3", 0.4219], ["C", "1a", 0, 0, 0], ["Bi", "2d", "1/3", "2/3", 0.7467], ["N", "1b", 0, 0, 0.5]], "relaxed_in": "r²SCAN", "starting_structure": "a calculated one from the Open Quantum Materials Database"}, "values": {"sites": {"Sc1": {"Vzz_1e21_V_per_m2": 1.8, "asymmetry": 0.0, "isotope": "45Sc", "quadrupole_coupling_size_MHz": 9.59, "highest_NQR_line_MHz": 2.06}, "Sc2": {"Vzz_1e21_V_per_m2": 1.48, "asymmetry": 0.0, "isotope": "45Sc", "quadrupole_coupling_size_MHz": 7.88, "highest_NQR_line_MHz": 1.69}, "C": {"Vzz_1e21_V_per_m2": 0.58, "asymmetry": 0.0}, "Bi": {"Vzz_1e21_V_per_m2": -72.6, "asymmetry": 0.0, "Vzz_axis": "along c", "isotope": "209Bi", "quadrupole_coupling_size_MHz": 741, "highest_NQR_line_MHz": 124}, "N": {"Vzz_1e21_V_per_m2": -0.08, "asymmetry": 0.0, "isotope": "14N", "quadrupole_coupling_size_MHz": 0.037, "highest_NQR_line_MHz": 0.028}}}, "ground_state": {"method": "r²SCAN", "program": "dft", "energy_above_hull_meV_per_atom": 117, "magnetic_order": "none"}, "notes_on_the_results": {"notes": ["By Löwdin's projections, Bi's p orbital along the axis of Vzz holds 1.45 electrons, and the two across it 1.09 each on average. These counts move charge from anions to cations, so they compare only between sites with like neighbours, and to about 0.03 electron. In our tests such counts followed large changes of a gradient, but not always those of about 10%.", "At Sc1, Sc2, C and N, a coarser mesh of k-points may change the gradient by up to a quarter, or by 0.04 × 10²¹ V/m² where it is small."]}, "run_times": {"this_property": ["r²SCAN single point with electric field gradients, 2 runs (8 atoms, 800 eV cutoff): 17 s (1,805 k-points) and 33 s (3,042 k-points) on 16 vCPUs (AMD EPYC).", "r²SCAN single point (8 atoms, 900 k-points): 21 s on 4 vCPUs (AMD EPYC).", "Together these used 15 vCPU-minutes."]}}